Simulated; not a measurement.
{"formula": "Ba2SrTc2N6", "space_group": "C2/m", "property": "effective masses", "method": {"name": "r²SCAN without spin–orbit coupling or phonons, as the bare bands' conductivity masses, averaged over each edge's carriers at 300 K", "program": "The DFT code and BoltzTraP2 26.3.1", "known_error": "In our tests against HSE06 with spin–orbit coupling, r²SCAN's mean masses were 8% off for the electrons of 12 semiconductors and 13% off for the holes of nine, which were mostly too light."}, "notes": ["A carrier's mass is the harmonic mean over directions.", "The distance to the next band is the least at one k-point, among the states within 0.1 eV of the edge.", "Coordinates of k are in the reciprocal axes of the conventional cell.", "The remaining notes are on the crystal's structure and ground state.", "The gap in r²SCAN is typically 20 to 30% too narrow, by our tests."], "values": {"electron_mass_mₑ": 1.6, "electron_masses_by_direction_mₑ": {"along c": 0.87, "along b": 1.6, "normal to the bc plane": 7.0}, "electron_density_of_states_mass_mₑ": 3.1, "effective_density_of_conduction_states_at_300_K_per_cm3": 1.4e+20, "conduction_bottom_at": "near k = (0, 0.6, 0)", "distance_to_the_next_conduction_band_eV": 0.41, "hole_mass_mₑ": 2.9, "hole_masses_by_direction_mₑ": {"along b": 1.1, "at 2° from a": 8.4, "at 2° from the normal to the ab plane": 21}, "hole_density_of_states_mass_mₑ": 5.2, "effective_density_of_valence_states_at_300_K_per_cm3": 2.9e+20, "valence_top_at": "zone-boundary point k = (0, 0, 0.5)", "distance_to_the_next_valence_band_eV": 0.22}, "structure": {"cell": {"a": 10.874, "b": 6.229, "c": 7.314, "beta": 121.73}, "sites": [["Ba", "4i", 0.2104, 0, 0.6908], ["Sr", "2a", 0, 0, 0], ["Tc", "4i", 0.4696, 0, 0.3001], ["N", "4i", 0.2805, 0, 0.1335], ["N", "8j", 0.0599, 0.2657, 0.3004]], "relaxed_in": "r²SCAN", "starting_structure": "a calculated one from the Alexandria database"}, "ground_state": {"method": "r²SCAN", "program": "dft", "energy_above_hull_meV_per_atom": 8, "magnetic_order": "none"}, "run_times": {"this_property": ["r²SCAN single point with band energies, 2 runs (11 atoms, 48 k-points): 11 s (bands at 1 k-point) and 23 s (bands at 80 k-points) on 4 vCPUs (Intel Xeon).", "r²SCAN single point with band energies, 4 runs (11 atoms, 48 k-points): from 10 s (bands at 297 k-points) to 16 s (bands at 320 k-points) on 16 vCPUs (Intel Xeon), summing to 46 s.", "BoltzTraP2, band interpolation and Boltzmann transport (11 atoms, 5 bands, 603 irreducible k-points): 8 s on 4 vCPUs (AMD EPYC).", "Together these used 15 vCPU-minutes."]}}